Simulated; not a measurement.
{"formula": "Ba3BiSc2O9", "space_group": "P-3m1", "property": "magnetic ordering temperature, exchange couplings and magnons", "method": {"name": "r²SCAN linear response, with a classical Monte Carlo", "program": "The DFT code and UppASD 6.0.2"}, "notes": ["These values belong to the calculated collinear order, which may well not be the real one, and another order would have others.", "The spins are turned slightly, with all the electrons free to relax, and the energy is mapped on E = −Σ J e·e over pairs of unit vectors, so a positive J favours parallel spins.", "The Curie–Weiss temperature is much rougher than an ordering temperature, and can have the wrong sign where couplings compete.", "A coupling's neighbours are the number of such pairs that an atom of its first site has, on average.", "An element's sites are numbered as they come in the structure.", "The values leave out spin–orbit coupling.", "The remaining notes are on the crystal's structure and ground state.", "r²SCAN can give a metal moments that are too large, or that the real one lacks, and can choose the wrong order."], "caution": "Some of these results are doubtful; see the notes after them.", "values": {"curie_temperature_K": 137, "mean_field_temperature_K": 229, "curie_weiss_temperature_K": 229, "model_keeps_the_order": true, "magnon_bandwidth_meV": 638, "mean_spins_with_what_they_induce_μB": {"O1": 0.33}, "chief_couplings": [{"pair": "O1–O1", "distance_Å": 2.96, "neighbours": 4, "J_meV": 12.9}, {"pair": "O1–O1", "distance_Å": 5.12, "neighbours": 4, "J_meV": -3.8}, {"pair": "O1–O1", "distance_Å": 5.92, "neighbours": 4, "J_meV": 4.9}, {"pair": "O1–O1", "distance_Å": 5.92, "neighbours": 2, "J_meV": 1.6}, {"pair": "O1–O1", "distance_Å": 7.83, "neighbours": 8, "J_meV": -0.6}, {"pair": "O1–O1", "distance_Å": 8.87, "neighbours": 4, "J_meV": 1.0}, {"pair": "O1–O1", "distance_Å": 8.9, "neighbours": 4, "J_meV": 0.5}, {"pair": "O1–O1", "distance_Å": 8.9, "neighbours": 4, "J_meV": 0.0}]}, "structure": {"cell": {"a": 5.917, "c": 7.278}, "sites": [["Ba", "1a", 0, 0, 0], ["Ba", "2d", "1/3", "2/3", 0.3289], ["Bi", "1b", 0, 0, 0.5], ["Sc", "2d", "1/3", "2/3", 0.8353], ["O", "3e", 0.5, 0, 0], ["O", "6i", 0.1661, 0.8339, 0.6662]], "relaxed_in": "r²SCAN", "starting_structure": "a calculated one from the Alexandria database"}, "ground_state": {"method": "r²SCAN", "program": "dft", "energy_above_hull_meV_per_atom": 35, "magnetic_order": "ferromagnetic", "kind_of_order_is_decided_in_this_method": false}, "notes_on_the_results": {"notes": ["No d or f shell in it has a moment of over 0.25 μB, so the model takes the atoms with the largest moments for its spins. Such moments needn't act as rigid spins, so its temperatures may be far off.", "An oxide or a halide without a gap is often a false metal, whose couplings can be far from the real crystal's.", "In this calculation it is a metal.", "All of one atom's couplings add up to: O1 +59.3 meV. The model fades them out between 12 and 24 Å, and each sum is of the faded ones, though the chief couplings are given whole.", "In the model this order is stable against every small turn, so no spiral, canting or other order lies lower.", "Moments this small change their size as they turn, which the model leaves out, so the temperatures may be wrong by a factor of two or more.", "The magnons are from linear spin-wave theory without anisotropy, and the stiffness D of ħω = Dq² is 701 meV Å², the geometric mean of three principal values that run from 290 to 1100. That is an exchange stiffness A of 1.3 pJ/m. But the long waves depend too much on distant couplings for that to be given as a value. The higher magnons would be broadened by the electrons' spin flips. The model holds these small moments at a fixed size, so its magnons may be far off.", "The response is on a k-mesh of 525 points, with a smearing of 0.1 eV.", "A metal's distant couplings converge slowly. In our test on 142 metals of up to 16 atoms, by the force theorem, a k-mesh 1.5 times as fine, with the couplings faded out by 36 Å, changed the mean-field temperature by a median 1%. It changed those stiffnesses and magnon speeds that we would give as values by a median 3%, and one in ten by over 14%, and it reversed the order's stability against small turns in 9 of the metals.", "The remaining notes are on the crystal's structure and ground state.", "The magnetic order is undecided, since the lowest states are too close to rank with confidence.", "The ground state's Fermi level lies about 0.3 eV below a gap of about 2.7 eV, with 1 hole between them for every 15 atoms. The crystal's carriers and moments are those of holes in its anions' p bands. A functional without exact exchange spreads such holes too far, and so can a hybrid on the same symmetric structure. A real crystal would probably trap them, on single anions or in bonds between two, and not be a magnetic metal."]}, "run_times": {"this_property": ["r²SCAN single point (15 atoms, 100 k-points, spin-polarised, light settings): 13 s on 4 vCPUs (AMD EPYC).", "r²SCAN single point with exchange couplings (15 atoms, 525 k-points, spin-polarised): 6.2 min on 8 vCPUs (Intel Xeon).", "UppASD, classical Heisenberg Monte Carlo temperature scan with the model's ground state and spin waves (3 spins and 1,167 couplings per cell, supercells of some thousands of spins): 4.5 min on 2 vCPUs (AMD EPYC).", "Together these used 59 vCPU-minutes."]}}